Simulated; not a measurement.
{"material": "amorphous SiO₂/largely crystalline HfO₂ with an oxide layer of Ho", "family": "dipole layers between amorphous silica and largely crystalline hafnia", "design": {"dopant": "Ho", "codopant": null, "share": 50}, "added_cations_1e14_per_cm2": {"Ho": 7.26}, "method": "Learned potentials made this structure. NEP89 quenched the two films, and PET-MAD relaxed them, and then, with every mass set to 25 u, melted the middle of the stack at 5000 K, held it at 3200 K for 4.5 ps, cooled it to 1400 K in 9 ps and then to 100 K, and relaxed it. r²SCAN in our DFT code at 500 eV (PAW, Γ point, dipole correction) then relaxed it for up to 12 steps, towards 0.12 eV/Å. Atoms tagged 0 stayed where the potentials put them, and those tagged 2 moved as one body. The undoped stacks' and crystalline oxides' values were calculated beforehand in our DFT code, with the same PAW files. A threshold shift is the vacuum step of a blank, which is the same stack with a layer of HfO₂, less this stack's. The learned potential is poor for open 4f shells, so it melted Y in place of Ho, and only the DFT relaxation tells the two apart. There Ho is trivalent, with its 4f electrons held in the core, so their levels are left out of the gap.", "check_against_measurements": "This method missed its check: for six elements, differences between mean shifts were 0.32 V off, where 0.25 was allowed and predicting no change gives 0.44. That supports a large change's direction, and not its size. The other quantities are unchecked. No measured shift was compared for Ho.", "limits": "There is no silicon channel, gate metal or fixed charge, and the layer was put at the interface by hand. The potentials have no explicit long-range electrostatics. PET-MAD's energies favour large dipoles more than r²SCAN's do, so it probably exaggerates differences between layers. The slab's free faces can set its gap. The melt's height is fixed by an assumed volume for each oxide, which the added thickness mostly repeats.", "note": "This is one small glass. Its step scatters from glass to glass by 0.6 to 1.2 V, depending on the layer, so only the mean of many is a prediction. A state's shares are as our DFT code divides it among the atoms, and another division would give other shares.", "caution": "Some of these results are doubtful; see the notes after them.", "zero_of_the_shifts": "The blank only adds HfO₂ to HfO₂, which should shift nothing, yet its vacuum step lies 0.26 ± 0.05 V from that of the stack with no layer, for an unknown cause. So the zero of these shifts is unsure by about that much, and those from the blank were mostly more negative than the measured ones.", "threshold_shift_of_all_cells_V": {"mean": -0.288, "standard_error": 0.065, "cells": 128, "mean_from_the_stack_with_no_layer": -0.023}, "r2SCAN": {"vacuum_step_hafnia_less_silica_eV": -0.566, "slab_gap_eV": 3.909, "highest_filled_state_shares": {"O": 0.96, "Si": 0.0, "Hf": 0.04, "Ho": 0.0}, "lowest_empty_state_shares": {"O": 0.55, "Si": 0.05, "Hf": 0.04, "Ho": 0.36}, "threshold_shift_V": -1.433, "largest_force_left_eV_per_angstrom": 0.168, "dopants": {"Ho": {"effective_coordination_number": 5.49, "oxygen_bond_angstrom": 2.257, "share_of_its_oxygens_on_Si": 0.61, "share_of_its_oxygens_on_Hf": 0.58}}, "Si_O_Si_bridges": 36, "oxygens_on_one_Si": 24, "O_O_bonds": 0}, "HSE06_on_that_structure": {"vacuum_step_hafnia_less_silica_eV": -0.63, "slab_gap_eV": 4.985}, "structure_from_the_learned_potentials": {"cell_angstrom": [10.5, 10.5, 29.0], "elements": "O O O O Si O O Si O O O Si O O Si O O Si O O O O O O O O O O Si O Si O Si O O Si O Si O O O O Si O Si O O Si O O Si Si Si O O Si O O O O O Si Si O Si Si O Si Si Si O O O O O O O O O O O Hf Hf O Hf Hf O O O O O O O O O O O O O Hf O Hf O Hf O O O Hf O O O O Hf O O O O O Hf O Hf O Hf Hf Hf Hf Hf Hf Hf Hf O O O Hf Hf O O Hf O O O Hf O Hf O O O O Ho O Ho O Ho Ho O O Ho Ho O O Ho Ho O O", "tags": "10111101010011110011001101001001100010001001010101010111000000010100100111211111222121211122212122222212121112221111221211211111212212222222111211111111111111111111", "positions_angstrom": [[1.01, 1.853, 9.874], [8.316, 8.392, 5.364], [4.597, 2.351, 9.491], [2.107, 10.394, 15.965], [9.86, 3.661, 13.318], [9.009, 7.436, 15.923], [6.318, 6.711, 5.186], [4.622, 2.747, 14.857], [1.421, 1.264, 5.44], [6.84, 1.17, 9.793], [6.534, 1.057, 5.864], [5.37, 5.598, 5.877], [4.755, 10.391, 10.537], [4.54, 5.038, 9.307], [2.453, 6.244, 15.333], [10.248, 3.014, 14.789], [9.181, 1.003, 5.506], [1.27, 0.757, 8.737], [3.43, 4.08, 11.36], [9.145, 1.112, 10.838], [0.269, 9.429, 5.64], [5.67, 9.144, 5.672], [7.243, 0.755, 16.563], [3.112, 7.372, 9.11], [2.613, 5.385, 7.48], [5.98, 3.93, 11.24], [7.86, 4.992, 8.042], [8.038, 2.604, 7.222], [4.62, 3.771, 10.288], [3.978, 0.631, 5.64], [2.709, 4.539, 6.096], [8.904, 5.921, 10.181], [2.205, 8.355, 10.188], [3.137, 3.019, 6.394], [5.168, 0.045, 7.938], [8.206, 8.943, 8.265], [1.602, 9.771, 9.483], [0.126, 0.5, 6.023], [1.202, 4.577, 5.504], [2.591, 0.856, 7.81], [5.321, 1.683, 13.853], [9.595, 8.329, 7.686], [6.825, 8.054, 5.947], [8.233, 3.654, 13.002], [2.78, 1.459, 6.309], [3.083, 2.404, 15.346], [8.992, 4.563, 5.702], [6.525, 9.807, 16.274], [10.44, 6.802, 5.712], [7.205, 9.108, 14.889], [10.389, 5.257, 6.185], [7.855, 0.144, 10.588], [3.793, 6.082, 8.321], [8.118, 9.196, 9.871], [9.468, 3.499, 9.666], [8.572, 8.256, 14.55], [3.939, 5.173, 5.209], [8.042, 10.459, 7.699], [7.034, 8.044, 7.576], [0.086, 0.824, 7.635], [4.993, 6.322, 7.278], [9.786, 8.22, 6.07], [7.77, 4.099, 6.692], [0.95, 7.588, 10.874], [9.235, 4.966, 8.911], [5.255, 0.839, 9.375], [6.305, 4.276, 6.034], [5.329, 0.082, 6.315], [10.159, 2.384, 10.585], [7.97, 1.132, 6.587], [10.423, 5.112, 7.819], [3.199, 8.53, 11.49], [1.899, 4.804, 15.831], [5.43, 3.126, 16.209], [5.752, 7.061, 23.76], [10.376, 3.666, 20.128], [4.429, 8.679, 18.363], [9.913, 8.721, 18.017], [9.281, 2.061, 18.265], [2.763, 6.32, 13.683], [8.515, 1.809, 21.998], [1.795, 8.806, 23.386], [4.381, 0.058, 22.287], [4.816, 5.358, 18.095], [9.629, 3.56, 22.287], [5.888, 5.144, 19.684], [5.793, 5.304, 21.804], [1.412, 2.434, 17.647], [8.45, 7.283, 13.235], [4.541, 3.534, 20.213], [8.194, 7.056, 23.813], [2.942, 0.057, 23.811], [3.266, 5.308, 21.999], [4.543, 10.429, 20.243], [0.502, 7.059, 23.758], [6.897, 0.144, 19.532], [5.752, 3.557, 23.762], [0.545, 8.806, 21.802], [2.943, 3.557, 23.814], [1.794, 5.307, 23.386], [8.194, 0.057, 23.811], [7.047, 8.806, 23.388], [4.658, 6.952, 20.172], [1.795, 1.805, 23.387], [9.778, 7.108, 20.086], [0.543, 5.308, 21.8], [10.258, 5.233, 13.438], [0.792, 8.889, 19.607], [7.094, 8.819, 17.551], [3.266, 1.808, 21.998], [8.517, 8.806, 21.997], [8.514, 5.308, 21.996], [0.539, 9.01, 16.251], [6.756, 3.316, 19.071], [2.345, 5.048, 18.722], [7.098, 6.867, 19.365], [8.194, 3.559, 23.814], [5.793, 1.799, 21.805], [3.37, 6.871, 18.452], [0.542, 1.798, 21.802], [1.113, 1.721, 15.876], [4.181, 1.55, 18.171], [7.046, 1.805, 23.389], [5.91, 8.814, 19.656], [4.174, 5.392, 12.641], [0.687, 5.531, 19.705], [0.366, 1.827, 19.452], [8.604, 6.965, 18.026], [4.38, 3.558, 22.291], [5.492, 1.7, 19.719], [2.943, 7.057, 23.812], [5.794, 8.805, 21.804], [9.891, 0.06, 20.105], [9.631, 0.058, 22.285], [7.046, 5.307, 23.389], [3.266, 8.807, 21.997], [0.502, 3.559, 23.756], [4.381, 7.059, 22.288], [5.753, 0.058, 23.76], [0.502, 0.058, 23.758], [1.942, 8.509, 17.727], [3.391, 10.236, 17.606], [7.136, 10.412, 12.016], [9.631, 7.058, 22.285], [1.078, 7.186, 15.242], [3.528, 6.803, 16.338], [4.71, 4.185, 14.011], [10.018, 9.002, 14.237], [0.451, 7.296, 12.902], [1.764, 0.157, 19.117], [6.71, 2.141, 12.393], [4.937, 9.97, 16.2], [7.498, 3.044, 17.11], [5.138, 9.017, 12.078], [10.188, 0.347, 16.322], [8.205, 5.131, 17.015], [3.461, 3.623, 17.473], [7.646, 5.701, 11.881], [5.625, 6.731, 12.171], [0.073, 2.908, 12.069], [10.205, 5.305, 15.869], [8.608, 0.032, 18.175], [1.925, 7.241, 19.936], [10.417, 5.997, 17.896]]}, "structure_after_r2SCAN": {"cell_angstrom": [10.5, 10.5, 29.0], "elements": "O O O O Si O O Si O O O Si O O Si O O Si O O O O O O O O O O Si O Si O Si O O Si O Si O O O O Si O Si O O Si O O Si Si Si O O Si O O O O O Si Si O Si Si O Si Si Si O O O O O O O O O O O Hf Hf O Hf Hf O O O O O O O O O O O O O Hf O Hf O Hf O O O Hf O O O O Hf O O O O O Hf O Hf O Hf Hf Hf Hf Hf Hf Hf Hf O O O Hf Hf O O Hf O O O Hf O Hf O O O O Ho O Ho O Ho Ho O O Ho Ho O O Ho Ho O O", "tags": "10111101010011110011001101001001100010001001010101010111000000010100100111211111222121211122212122222212121112221111221211211111212212222222111211111111111111111111", "positions_angstrom": [[1.054, 1.925, 9.82], [8.316, 8.392, 5.364], [4.474, 2.293, 9.286], [1.487, 10.509, 15.34], [9.243, 3.556, 12.982], [8.12, 7.315, 15.191], [6.318, 6.711, 5.186], [3.929, 2.884, 14.342], [1.421, 1.264, 5.44], [6.811, 1.18, 9.745], [6.534, 1.057, 5.864], [5.37, 5.598, 5.877], [4.791, 10.524, 10.655], [4.573, 5.043, 9.258], [1.652, 6.237, 14.669], [9.485, 3.119, 14.528], [9.181, 1.003, 5.506], [1.27, 0.757, 8.737], [3.028, 4.032, 10.928], [9.264, 0.932, 10.497], [0.269, 9.429, 5.64], [5.67, 9.144, 5.672], [6.613, 0.761, 15.756], [3.14, 7.391, 9.047], [2.613, 5.385, 7.48], [5.655, 3.768, 11.107], [7.86, 4.992, 8.042], [8.038, 2.604, 7.222], [4.378, 3.687, 10.107], [3.978, 0.631, 5.64], [2.709, 4.539, 6.096], [8.898, 5.916, 10.192], [2.207, 8.36, 10.113], [3.137, 3.019, 6.394], [5.168, 0.045, 7.938], [8.206, 8.943, 8.265], [1.628, 9.806, 9.477], [0.126, 0.5, 6.023], [1.202, 4.577, 5.504], [2.591, 0.856, 7.81], [4.54, 1.779, 13.359], [9.595, 8.329, 7.686], [6.825, 8.054, 5.947], [7.699, 3.338, 12.569], [2.78, 1.459, 6.309], [2.414, 2.538, 14.871], [8.992, 4.563, 5.702], [5.824, 9.841, 15.576], [10.44, 6.802, 5.712], [6.396, 9.055, 14.15], [10.389, 5.257, 6.185], [7.86, 0.137, 10.511], [3.793, 6.082, 8.321], [8.04, 9.141, 9.852], [9.419, 3.472, 9.594], [7.865, 8.257, 13.89], [3.939, 5.173, 5.209], [8.042, 10.459, 7.699], [7.034, 8.044, 7.576], [0.086, 0.824, 7.635], [4.993, 6.322, 7.278], [9.786, 8.22, 6.07], [7.77, 4.099, 6.692], [0.888, 7.569, 10.58], [9.235, 4.966, 8.911], [5.218, 0.833, 9.352], [6.305, 4.276, 6.034], [5.329, 0.082, 6.315], [10.119, 2.32, 10.457], [7.97, 1.132, 6.587], [10.423, 5.112, 7.819], [3.209, 8.446, 11.396], [1.088, 4.832, 15.216], [4.813, 3.205, 15.657], [5.038, 7.116, 23.008], [9.637, 3.728, 19.396], [3.792, 8.689, 17.622], [9.238, 8.781, 17.215], [8.594, 2.107, 17.555], [1.884, 6.248, 13.016], [7.801, 1.864, 21.246], [1.081, 8.861, 22.635], [3.667, 0.112, 21.536], [4.138, 5.449, 17.361], [8.914, 3.614, 21.535], [5.209, 5.215, 18.941], [5.079, 5.359, 21.052], [0.79, 2.514, 17.132], [7.724, 7.39, 12.516], [3.819, 3.596, 19.419], [7.48, 7.11, 23.061], [2.228, 0.112, 23.059], [2.552, 5.362, 21.247], [3.844, 10.471, 19.473], [-0.213, 7.114, 23.007], [6.218, 0.196, 18.743], [5.038, 3.612, 23.01], [-0.17, 8.86, 21.05], [2.229, 3.612, 23.063], [1.08, 5.362, 22.635], [7.48, 0.111, 23.059], [6.333, 8.861, 22.636], [3.944, 6.994, 19.441], [1.081, 1.86, 22.635], [9.059, 7.195, 19.353], [-0.171, 5.362, 21.049], [9.332, 5.188, 12.929], [0.075, 8.926, 18.877], [6.438, 8.868, 16.817], [2.551, 1.863, 21.246], [7.803, 8.861, 21.246], [7.8, 5.363, 21.245], [-0.042, 9.13, 15.528], [6.081, 3.361, 18.382], [1.651, 5.12, 18.032], [6.386, 6.969, 18.688], [7.479, 3.613, 23.062], [5.079, 1.854, 21.053], [2.661, 6.932, 17.723], [-0.172, 1.853, 21.051], [0.497, 1.852, 15.357], [3.525, 1.592, 17.473], [6.331, 1.86, 22.637], [5.237, 8.854, 18.933], [3.522, 5.529, 12.15], [-0.011, 5.589, 18.978], [-0.344, 1.873, 18.786], [7.886, 7.05, 17.338], [3.666, 3.613, 21.539], [4.843, 1.741, 18.988], [2.229, 7.112, 23.06], [5.079, 8.86, 21.052], [9.168, 0.085, 19.355], [8.917, 0.113, 21.534], [6.332, 5.362, 22.637], [2.551, 8.862, 21.246], [-0.212, 3.614, 23.005], [3.666, 7.114, 21.536], [5.039, 0.113, 23.008], [-0.212, 0.112, 23.007], [1.289, 8.57, 17.036], [2.743, 10.277, 16.99], [7.18, 10.409, 11.942], [8.917, 7.113, 21.534], [0.284, 7.201, 14.58], [2.769, 6.848, 15.598], [3.924, 4.356, 13.581], [9.296, 9.016, 13.657], [-0.313, 7.163, 12.235], [1.063, 0.188, 18.436], [6.148, 1.868, 12.122], [4.249, 10.019, 15.514], [6.881, 3.105, 16.458], [5.2, 8.812, 11.996], [9.57, 0.434, 15.665], [7.506, 5.167, 16.508], [2.841, 3.659, 16.959], [7.188, 5.451, 11.582], [5.236, 6.567, 11.881], [-0.209, 2.806, 12.005], [9.447, 5.37, 15.294], [7.958, 0.08, 17.399], [1.212, 7.297, 19.223], [9.74, 6.133, 17.213]]}, "notes_on_the_results": {"known_limit": "Where our DFT code holds a lanthanide's 4f shell in the core, it uses pslibrary's PAW files with an added f projector. That projector was set by agreement with VASP, so a repeat in VASP isn't wholly independent. "}, "run_times": ["melt and quench of 2 cells with the learned potential PET-MAD, 64 runs (164 atoms): 2,412 to 5,199 s each on 4 vCPUs (AMD EPYC, Intel Xeon).", "r²SCAN relaxation in our DFT code, 128 runs (164 atoms): 117 to 1,041 s each on 16 vCPUs (AMD EPYC, Intel Xeon).", "HSE06 single point in our DFT code, 4 runs (164 atoms): 493 to 879 s each on 16 vCPUs (AMD EPYC, Intel Xeon)."]}